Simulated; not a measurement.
{"formula": "TeS2", "space_group": "Pbcn", "property": "Bader charges", "method": {"name": "r²SCAN+rVV10, with Bader's analysis of the density", "program": "our DFT code", "known_error": "In our tests on over 100 crystals, our DFT code's and VASP's mean charges of an element differed by 0.01 e in the median, and by about 0.3 e at most, in perchlorates, where our DFT code's match a calculation with all the electrons."}, "notes": ["A Bader charge is not an oxidation state: in a salt it's usually smaller, and in an alloy it also counts how the atoms share the space.", "Our own script averages the atoms' charges, and gives any maximum of the density on a bond between two like atoms of a non-metal or metalloid to those atoms.", "The values leave out spin–orbit coupling.", "The remaining notes are on the crystal's structure and ground state.", "The gap in r²SCAN+rVV10 is typically 20 to 30% too narrow, by our tests."], "caution": "The crystal's structure or ground state is in some doubt; see the notes after the results.", "structure": {"cell": {"a": 6.554, "b": 7.991, "c": 6.546}, "sites": [["Te", "4c", 0, 0.1032, 0.25], ["S", "8d", 0.237, 0.0727, 0.5762]], "relaxed_in": "r²SCAN+rVV10", "starting_structure": "a calculated one from the Open Quantum Materials Database"}, "values": {"mean_charges_e": {"Te": 1.29, "S": -0.64}, "mean_basin_volumes_Å3": {"Te": 22.7, "S": 31.3}}, "ground_state": {"method": "r²SCAN+rVV10", "program": "our DFT code", "energy_above_hull_meV_per_atom": 83, "magnetic_order": "none"}, "notes_on_the_results": {"notes": ["The remaining notes are on the crystal's structure and ground state.", "Another structure of this formula, one built by analogy with a form of TeSe₂, in space group C2, lies 30 meV per atom below the crystal."]}, "run_times": {"this_property": ["Our DFT code, r²SCAN+rVV10 single point with Bader charges (12 atoms, 120 k-points): 21 s on 4 vCPUs (AMD EPYC)."]}}